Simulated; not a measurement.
{"formula": "YF3", "space_group": "Pnma", "property": "a dopant's or impurity's charge states, levels and formation energy", "of": {"defect": "Sn on Y's site"}, "series": ["Guests on Y's site in YF3 (Pnma)", "Sn on Y's site in different crystals"], "results": {"r²SCAN": {"method": {"name": "r²SCAN supercell at one k-point, searched from several starting structures in PBEsol, corrected for its size, and set against HSE06's band edges, with the energies of the states that are stable or nearly so from a larger supercell of 192 atoms", "program": "VASP 6.6.1 for the supercells and the alignment of the band edges, and our DFT code for the host's permittivities, gap in HSE06 and competing phases, with our own scripts for the search, the relaxations and the size correction", "known_error": "As it's run here, 16 levels of single donors were 0.12 eV from measured ones on average, or 39% of their mean depth. It gave no value for 4 more, which may be the harder ones. The tests of the method as it's run here weren't blind: the calculation, and our rules for which values count, were refined after results on those cases had been seen, though nothing was fitted to them. With earlier builds and no larger supercell, a blind test missed our pass mark on 20 donors, whose depths were 0.15 eV from measured ones on average (75% of the mean depth). Formation energies were checked only for 8 interstitial 3d metals in Si, and were 0.43 eV (16%) from measured ones on average, and mostly too low.", "formation_energies": "They are VASP's, all lowered by 0.01 eV, which is our DFT code's difference from it on single points at a charge of −1, each with its own elements. That is because VASP's PAW files here are lighter."}, "values": {"host_band_gap_in_HSE06_eV": 10.26, "stable_charges": [1, -1, -2, -3], "transition_levels": [{"charges": "+1/-1", "above_valence_band_eV": 4.97, "below_conduction_band_eV": 5.29}, {"charges": "-1/-2", "above_valence_band_eV": 9.25, "below_conduction_band_eV": 1.0}, {"charges": "-2/-3", "above_valence_band_eV": 9.53, "below_conduction_band_eV": 0.72}], "formation_energy_with_fermi_level_at_valence_band_top_eV": {"+1": -3.75, "0": 1.46, "-1": 6.19, "-2": 15.44, "-3": 24.97}, "formation_energy_with_fermi_level_in_mid_gap_eV": 1.06, "growth_for_these_energies": {"favours_the_defect": "most", "chemical_potentials_from_elements_at_0_K_eV": {"Sn": -0.88, "Y": -8.32}, "in_equilibrium_with": ["solid Sn₃F₈ from the Materials Project", "solid YSnF₇ from the Materials Project"]}, "unpaired_electrons": {"+1": 0, "-1": 0, "-2": 1, "-3": 0}, "capture_of_a_carrier": {"charge_before": 0, "captures": "hole", "zero_phonon_line_eV": 5.2, "relaxation_energy_eV": 2.07, "mean_phonon_energy_meV": 49, "huang_rhys_factor": 41.8, "classical_barrier_to_nonradiative_capture_eV": 1.19, "emission_peak_if_radiative_eV": 3.14, "emission_width_at_300_K_eV": 0.87}}, "bader_charges": {"method": "Bader's partition of r²SCAN's density in our DFT code, on VASP's structures and spins, in units of e. They are usually much smaller than formal charges.", "by_the_cell's_charge": {"+1": {"guest": 2.87, "atom_that_it_replaces": 2.43, "nearest_neighbours": [{"element": "F", "count": 8, "mean_charge": -0.77, "in_the_perfect_crystal": -0.81}]}, "−1": {"guest": 1.71, "atom_that_it_replaces": 2.43, "nearest_neighbours": [{"element": "F", "count": 9, "mean_charge": -0.81, "in_the_perfect_crystal": -0.81}]}, "−2": {"guest": 1.06, "atom_that_it_replaces": 2.43, "nearest_neighbours": [{"element": "F", "count": 8, "mean_charge": -0.82, "in_the_perfect_crystal": -0.81}]}, "−3": {"guest": 0.65, "atom_that_it_replaces": 2.43, "nearest_neighbours": [{"element": "F", "count": 3, "mean_charge": -0.81, "in_the_perfect_crystal": -0.81}]}}}, "second_code": {"method": "Our DFT code repeated the stable states in r²SCAN as single points on VASP's structures and spins, with its own PAW files and its own energies of the elements. It then searched each for a lower electronic state, with the spin free and the atoms held. The structures, the band edges, any change in a larger supercell and any hydrogen-like estimate are taken from the first calculation, so those aren't checked.", "levels_above_valence_band": {"(+1/−1)": {"VASP_eV": 4.97, "dft_eV": 5.01, "difference_as_percent_of_the_gap": 0.4}, "(−1/−2)": {"VASP_eV": 9.25, "dft_eV": 9.23, "difference_as_percent_of_the_gap": -0.3}, "(−2/−3)": {"VASP_eV": 9.53, "dft_eV": 9.49, "difference_as_percent_of_the_gap": -0.4}}, "formation_energy_from_the_elements_in_mid_gap": {"VASP_eV": 8.51, "dft_eV": 8.51, "difference_as_percent": -0.1}, "search_by_charge": {"+1": "It found no state more than 0.05 eV lower.", "−1": "It found no state more than 0.05 eV lower.", "−2": "It found no state more than 0.05 eV lower.", "−3": "It found no state more than 0.05 eV lower."}}, "g0w0": {"method": "Our DFT code ran G₀W₀ from r²SCAN, without spin–orbit coupling, on the host's own cell, with a k-mesh of 3×3×2, and on the defect's closed shells, with the supercell's 96 sites and one k-point. A closed shell's quasiparticle gives the level with the atoms held, and our own code corrects that for the cell's size, taking its charge as a point. VASP's energy of the relaxation that follows is added where an electron leaves, and subtracted where one arrives. A level that takes several electrons at once is the mean of its steps. These levels weren't converged in the cell's size or checked against measurements, and a d or f level can depend strongly on the functional from which G₀W₀ starts.", "host's_gap_eV": 12.17, "levels": {"(+1/−1)": {"r²SCAN's_level_as_percent_of_HSE06's_gap": 48, "G₀W₀'s_level_above_its_valence_band_eV": 5.77, "as_percent_of_its_gap": 47, "steps": [{"from_charge": 1, "to_charge": 0, "G₀W₀'s_level_with_the_atoms_held_eV": 8.32, "r²SCAN's_relaxation_energy_eV": 2.21, "change_in_a_larger_supercell_eV": 0.02}, {"from_charge": -1, "to_charge": 0, "G₀W₀'s_level_with_the_atoms_held_eV": 3.67, "r²SCAN's_relaxation_energy_eV": 1.75, "change_in_a_larger_supercell_eV": -0.01}]}, "(−1/−2)": {"r²SCAN's_level_as_percent_of_HSE06's_gap": 90, "G₀W₀'s_level_above_its_valence_band_eV": 10.81, "as_percent_of_its_gap": 89, "steps": [{"from_charge": -1, "to_charge": -2, "G₀W₀'s_level_with_the_atoms_held_eV": 12.09, "r²SCAN's_relaxation_energy_eV": 1.27, "change_in_a_larger_supercell_eV": -0.01}]}, "(−2/−3)": {"r²SCAN's_level_as_percent_of_HSE06's_gap": 93, "G₀W₀'s_level_above_its_valence_band_eV": 10.67, "as_percent_of_its_gap": 88, "steps": [{"from_charge": -3, "to_charge": -2, "G₀W₀'s_level_with_the_atoms_held_eV": 8.94, "r²SCAN's_relaxation_energy_eV": 1.73, "change_in_a_larger_supercell_eV": 0.01}]}}}}, "HSE06": {"method": {"name": "HSE06 supercell at one k-point, with the atoms relaxed from where r²SCAN left them after a search in PBEsol, and corrected for its size, with r²SCAN's changes of energy in a larger supercell of 192 atoms", "program": "Our DFT code, after the semilocal runs in VASP 6.6.1, with our own scripts for the search, the relaxations and the size correction", "known_error": "As it's run here, 19 levels of single donors were 0.10 eV from measured ones on average, or 32% of their mean depth. It gave no value for 1 more, which may be the harder ones. The tests of the method as it's run here weren't blind: the calculation, and our rules for which values count, were refined after results on those cases had been seen, though nothing was fitted to them. With an earlier build of VASP, no larger supercell and the atoms held, a blind test missed our pass mark on 20 donors, whose depths were 0.13 eV from measured ones on average (59% of the mean depth)."}, "values": {"host_band_gap_eV": 10.22, "stable_charges": [1, -1, -2, -3], "transition_levels": [{"charges": "+1/-1", "above_valence_band_eV": 4.92, "below_conduction_band_eV": 5.3}, {"charges": "-1/-2", "above_valence_band_eV": 9.19, "below_conduction_band_eV": 1.04}, {"charges": "-2/-3", "above_valence_band_eV": 9.59, "below_conduction_band_eV": 0.64}]}}, "DD-RSH-CAM": {"method": {"name": "DD-RSH-CAM supercell at one k-point, with the atoms relaxed from where r²SCAN left them after a search in PBEsol, and corrected for its size, with r²SCAN's changes of energy in a larger supercell of 192 atoms", "program": "Our DFT code, after the semilocal runs in VASP 6.6.1, with our own scripts for the search, the relaxations and the size correction", "known_error": "As it's run here, 20 levels of single donors were 0.15 eV from measured ones on average, or 50% of their mean depth, and mostly too deep. The tests of the method as it's run here weren't blind: the calculation, and our rules for which values count, were refined after results on those cases had been seen, though nothing was fitted to them. With an earlier build of VASP, no larger supercell and the atoms held, a blind test missed our pass mark on 17 donors, whose depths were 0.19 eV from measured ones on average (79% of the mean depth)."}, "values": {"host_band_gap_eV": 13.52, "stable_charges": [1, -1, -2, -3], "transition_levels": [{"charges": "+1/-1", "above_valence_band_eV": 7.39, "below_conduction_band_eV": 6.13}, {"charges": "-1/-2", "above_valence_band_eV": 11.37, "below_conduction_band_eV": 2.14}, {"charges": "-2/-3", "above_valence_band_eV": 11.93, "below_conduction_band_eV": 1.59}], "capture_of_a_carrier": {"charge_before": -2, "captures": "hole", "zero_phonon_line_eV": 11.37, "relaxation_energy_eV": 1.94, "mean_phonon_energy_meV": 40, "huang_rhys_factor": 48.8, "classical_barrier_to_nonradiative_capture_eV": 11.44, "emission_peak_if_radiative_eV": 9.43, "emission_width_at_300_K_eV": 0.81}}}}, "agreement": "The functionals r²SCAN, HSE06 and DD-RSH-CAM agree that this defect can turn positive (a donor level) or negative (an acceptor level), and that it is stable at a charge of +1, −1, −2 and −3. A level counts here however deep it is, and needn't dope the crystal. Of the levels that can be compared, (+1/−1) differs most: r²SCAN, HSE06 and DD-RSH-CAM put it 48%, 48% and 55% of the way up their gaps, and differ by 7% of the gap. These results aren't independent: the hybrids start from r²SCAN's structures and spins, or from each other's, and try no other charge, and r²SCAN takes HSE06's band edges.", "formation_energy_from_the_elements_in_mid_gap": {"about": "The guest comes from its element at 0 K, and any atom that it replaces returns to its own, so no compound limits their chemical potentials. The Fermi level is in the middle of HSE06's gap, and each method has its own lowest charge there. The elements have r²SCAN's structures and magnetic orders in each method, but for weak moments and moves worth under 0.05 eV, and any change that r²SCAN found in a larger supercell is added in each. Unless it's noted otherwise, the r²SCAN and rev-vdW-DF2 values are VASP's, shifted by our DFT code's difference from it on single points in r²SCAN. The HSE06 value comes from the same code and supercells as its levels, with no dispersion forces. The rev-vdW-DF2 value comes from single points in VASP on r²SCAN's structures and spins, at each charge within 0.5 eV of the lowest in r²SCAN. HSE06's and rev-vdW-DF2's formation energies haven't been checked against measurements. HSE06's value rests on elemental Y, and a hybrid is poorly suited to a metal with partly filled d bands.", "r²SCAN": {"program": "VASP, shifted towards our DFT code", "charge": -1, "energy_eV": 8.51}, "HSE06": {"program": "our DFT code", "charge": -1, "energy_eV": 8.49, "by_charge_with_fermi_level_at_valence_band_top_eV": {"+1": 3.76, "−1": 13.61, "−2": 22.79, "−3": 32.38}}, "rev-vdW-DF2": {"program": "VASP, shifted towards our DFT code", "charge": -1, "energy_eV": 7.74}, "agreement": {"on_the_sign": "they agree", "spread_eV": 0.77, "spread_as_percent_of_the_mean_size": 9}}, "explaining_quantities": {"about": "These are for the first supercell, and the charges that came out stable, except those whose energy is only an estimate. Each functional relaxes from the last one's structure, and stops once it's predicted to gain under 8 meV more (16 in r²SCAN, after its first step), so distances may be a few hundredths of an Å off its own minimum, or still the last one's. One k-point can split bonds that should be equal, by as much as 6% for a soft centre in a narrow gap, and so a splitting of that size doesn't show a real distortion. A guest's move off its site may be false too. Orbitals are Kohn–Sham ones at the supercell's one k-point, which misses the band edges, and count from that functional's own valence-band top with no correction for the cell's charge, so they aren't transition levels. The nearest atoms needn't all be bonded.", "host_band_edges_on_r²SCAN's_structure_with_the_mean_potentials_aligned": {"r²SCAN": {"valence_band_top_eV": 0.0, "conduction_band_bottom_eV": 8.68}, "HSE06": {"valence_band_top_eV": -1.09, "conduction_band_bottom_eV": 9.17}}, "host_static_permittivity_in_r²SCAN_principal_values": [9.2, 9.3, 14.2], "r²SCAN": {"moments_and_shares": "within VASP's atomic spheres", "nearest_atoms_of_the_replaced_atom_Å": {"F": [2.29, 2.29, 2.29, 2.3, 2.3, 2.3, 2.3, 2.3, 2.5]}, "by_charge": {"+1": {"nearest_atoms_Å": {"F": [2.06, 2.06, 2.11, 2.12, 2.12, 2.12, 2.23, 2.23, 2.57]}, "guest_off_its_site_Å": 0.03, "largest_move_of_a_host_atom_Å": 0.27, "the_cell's_moment_μB": 0, "highest_filled_orbital": {"eV": 0.01, "percent_on_the_guest": 0}, "lowest_empty_orbital": {"eV": 5.25, "percent_on_the_guest": 54}}, "-1": {"no_atom_moved_in_this_functional": true, "nearest_atoms_Å": {"F": [2.4, 2.4, 2.43, 2.43, 2.44, 2.45, 2.5, 2.5, 2.77]}, "guest_off_its_site_Å": 0.08, "largest_move_of_a_host_atom_Å": 0.23, "the_cell's_moment_μB": 0, "highest_filled_orbital": {"eV": 2.94, "percent_on_the_guest": 52}, "lowest_empty_orbital": {"eV": 8.47, "percent_on_the_guest": 58}}, "-2": {"no_atom_moved_in_this_functional": true, "nearest_atoms_Å": {"F": [2.38, 2.38, 2.4, 2.5, 2.5, 2.64, 2.87, 2.87, 3.23]}, "guest_off_its_site_Å": 0.39, "largest_move_of_a_host_atom_Å": 0.72, "the_cell's_moment_μB": 1, "moment_on_the_guest_μB": 0.37, "highest_filled_orbital": {"eV": 7.04, "percent_on_the_guest": 62}, "lowest_empty_orbital": {"eV": 8.44, "percent_on_the_guest": 42}}, "-3": {"nearest_atoms_Å": {"F": [2.23, 2.42, 2.43, 2.79, 2.83, 2.86, 2.86, 2.87, 3.08]}, "guest_off_its_site_Å": 0.48, "largest_move_of_a_host_atom_Å": 0.8, "the_cell's_moment_μB": 0, "highest_filled_orbital": {"eV": 6.86, "percent_on_the_guest": 44}, "lowest_empty_orbital": {"eV": 8.45, "percent_on_the_guest": 30}}}}, "HSE06": {"moments_and_shares": "Hirshfeld's and Voronoi's, in our DFT code", "nearest_atoms_of_the_replaced_atom_Å": {"F": [2.29, 2.29, 2.29, 2.3, 2.3, 2.3, 2.3, 2.3, 2.51]}, "by_charge": {"+1": {"nearest_atoms_Å": {"F": [2.03, 2.03, 2.1, 2.1, 2.11, 2.11, 2.23, 2.23, 2.64]}, "guest_off_its_site_Å": 0.04, "largest_move_of_a_host_atom_Å": 0.29, "the_cell's_moment_μB": 0, "highest_filled_orbital": {"eV": 0.02, "percent_on_the_guest": 0}, "lowest_empty_orbital": {"eV": 7.02, "percent_on_the_guest": 40}}, "-1": {"nearest_atoms_Å": {"F": [2.41, 2.41, 2.43, 2.44, 2.44, 2.45, 2.51, 2.51, 2.78]}, "guest_off_its_site_Å": 0.09, "largest_move_of_a_host_atom_Å": 0.24, "the_cell's_moment_μB": 0, "highest_filled_orbital": {"eV": 3.37, "percent_on_the_guest": 46}, "lowest_empty_orbital": {"eV": 9.82, "percent_on_the_guest": 42}}, "-2": {"nearest_atoms_Å": {"F": [2.39, 2.39, 2.41, 2.52, 2.52, 2.67, 2.87, 2.87, 3.23]}, "guest_off_its_site_Å": 0.38, "largest_move_of_a_host_atom_Å": 0.73, "the_cell's_moment_μB": 1, "moment_on_the_guest_μB": 0.57, "highest_filled_orbital": {"eV": 7.66, "percent_on_the_guest": 49}, "lowest_empty_orbital": {"eV": 9.71, "percent_on_the_guest": 38}}, "-3": {"nearest_atoms_Å": {"F": [2.22, 2.43, 2.44, 2.79, 2.81, 2.87, 2.89, 2.89, 3.09]}, "guest_off_its_site_Å": 0.49, "largest_move_of_a_host_atom_Å": 0.79, "the_cell's_moment_μB": 0, "highest_filled_orbital": {"eV": 7.68, "percent_on_the_guest": 38}, "lowest_empty_orbital": {"eV": 9.89, "percent_on_the_guest": 26}}}}, "DD-RSH-CAM": {"moments_and_shares": "Hirshfeld's and Voronoi's, in our DFT code", "nearest_atoms_of_the_replaced_atom_Å": {"F": [2.27, 2.28, 2.29, 2.29, 2.29, 2.29, 2.31, 2.31, 2.55]}, "by_charge": {"+1": {"nearest_atoms_Å": {"F": [1.99, 1.99, 2.06, 2.06, 2.07, 2.07, 2.25, 2.25, 2.81]}, "guest_off_its_site_Å": 0.08, "largest_move_of_a_host_atom_Å": 0.33, "the_cell's_moment_μB": 0, "highest_filled_orbital": {"eV": -0.01, "percent_on_the_guest": 0}, "lowest_empty_orbital": {"eV": 10.97, "percent_on_the_guest": 40}}, "-1": {"nearest_atoms_Å": {"F": [2.42, 2.42, 2.43, 2.45, 2.45, 2.45, 2.53, 2.53, 2.84]}, "guest_off_its_site_Å": 0.1, "largest_move_of_a_host_atom_Å": 0.27, "the_cell's_moment_μB": 0, "highest_filled_orbital": {"eV": 4.32, "percent_on_the_guest": 52}, "lowest_empty_orbital": {"eV": 12.89, "percent_on_the_guest": 44}}, "-2": {"nearest_atoms_Å": {"F": [2.4, 2.4, 2.4, 2.52, 2.52, 2.71, 2.91, 2.91, 3.27]}, "guest_off_its_site_Å": 0.36, "largest_move_of_a_host_atom_Å": 0.78, "the_cell's_moment_μB": 1, "moment_on_the_guest_μB": 0.61, "highest_filled_orbital": {"eV": 9.01, "percent_on_the_guest": 53}, "lowest_empty_orbital": {"eV": 13.0, "percent_on_the_guest": 41}}, "-3": {"nearest_atoms_Å": {"F": [2.19, 2.43, 2.44, 2.84, 2.86, 2.97, 2.97, 2.97, 3.14]}, "guest_off_its_site_Å": 0.52, "largest_move_of_a_host_atom_Å": 0.81, "the_cell's_moment_μB": 0, "highest_filled_orbital": {"eV": 9.14, "percent_on_the_guest": 42}, "lowest_empty_orbital": {"eV": 13.15, "percent_on_the_guest": 29}}}}}, "structure": {"host": {"relaxed_in": "r²SCAN", "relaxed_by": "our DFT code", "cell": {"a": 6.373, "b": 6.861, "c": 4.377}, "sites": [["Y", "4c", 0.1311, 0.25, 0.0619], ["F", "4c", 0.4773, 0.25, 0.9116], ["F", "8d", 0.1653, 0.5632, 0.8795]], "starting_structure": "a measured one from the Crystallography Open Database"}, "defect_in_r²SCAN": {"supercell_vectors_Å": [[6.373, -6.861, 4.377], [-6.373, -6.861, -4.377], [6.373, 0.0, -8.753]], "the_16_nearest_atoms_from_the_guest_by_charge_Å": {"+1": [["F", 1.93, 0.0, -0.72], ["F", -0.91, 0.0, -1.85], ["F", -1.7, 1.22, 0.32], ["F", -1.7, -1.22, 0.32], ["F", 1.13, -1.21, 1.32], ["F", 1.13, 1.21, 1.32], ["F", 0.22, -2.07, -0.8], ["F", 0.22, 2.07, -0.8], ["F", -1.0, 0.0, 2.37], ["F", 1.27, -1.29, -3.03], ["F", 1.26, 1.29, -3.03], ["Y", 3.15, 0.0, 1.71], ["Y", -3.19, 0.0, 1.68], ["F", -0.71, -3.45, 1.54], ["F", -0.71, 3.45, 1.54], ["Y", -1.68, -3.45, -0.53]], "-1": [["F", 0.18, -2.28, -0.72], ["F", 0.18, 2.28, -0.72], ["F", -1.07, 0.0, -2.18], ["F", 1.34, -1.33, 1.53], ["F", 1.34, 1.33, 1.53], ["F", 2.39, 0.0, -0.54], ["F", -2.08, -1.35, 0.35], ["F", -2.08, 1.35, 0.35], ["F", -1.14, 0.0, 2.53], ["F", 1.26, -1.28, -2.88], ["F", 1.26, 1.28, -2.88], ["Y", 3.16, 0.0, 1.71], ["Y", -3.21, 0.0, 1.73], ["Y", -1.72, -3.42, -0.45], ["Y", -1.72, 3.42, -0.45], ["F", -0.74, -3.44, 1.63]], "-2": [["F", -0.03, 2.33, -0.47], ["F", -0.03, -2.33, -0.47], ["F", -1.3, 0.0, -2.02], ["F", 1.21, -1.33, 1.74], ["F", 1.21, 1.33, 1.74], ["F", 2.64, 0.0, -0.14], ["F", -2.42, 1.44, 0.55], ["F", -2.42, -1.44, 0.55], ["F", -1.45, 0.0, 2.88], ["F", 1.07, 1.34, -2.77], ["F", 1.07, -1.34, -2.77], ["Y", 3.01, 0.0, 2.01], ["Y", 2.88, 0.0, -2.32], ["Y", -3.38, 0.0, 1.91], ["Y", -1.94, -3.42, -0.21], ["Y", -1.94, 3.42, -0.21]], "-3": [["F", -0.35, 0.01, -2.2], ["F", 0.49, -2.31, -0.52], ["F", 0.49, 2.32, -0.52], ["F", -1.87, 1.88, 0.88], ["F", -1.9, -1.89, 0.89], ["F", -0.78, 0.0, 2.75], ["F", 1.74, -1.38, 1.81], ["F", 1.74, 1.39, 1.81], ["F", 3.06, 0.01, -0.35], ["Y", -2.72, 0.0, 1.72], ["Y", -2.59, 0.0, -2.2], ["F", 1.75, -1.33, -2.73], ["F", 1.75, 1.34, -2.73], ["F", -2.51, 2.22, -1.63], ["F", -2.52, -2.21, -1.63], ["Y", -1.29, -3.56, -0.24]]}}}, "notes": {"on all the methods": ["Charges from +1 to −3 were calculated, in a supercell of 96 atoms whose images lie 10.3 Å apart. There, at one mean-value k-point, away from Γ, VASP relaxed 79 defect structures with PBEsol, and then, with r²SCAN, the best at each charge that the defect held. A relaxation stops, often at its first step in the second functional, once it is predicted to gain under 4 meV more in the first or 8 meV in the second (16 after its first step), and that gain is counted. One that runs out of steps may have up to 50 meV left. The size correction (after Kumagai and Oba) uses a static permittivity of 9.2 to 14.2 by axis. Of the structures in PBEsol, 36 began from random distortions, at charges of +1, 0, −1, −2 and −3, and one of these came to no usable end. Where PBEsol left other forms near the best there, the lowest few were relaxed in r²SCAN too. Last, nine in PBEsol began from the best structure of a nearby charge. That stage found no clearly lower state that is counted. Since the first supercell's size can decide between close structures, one more of them, at a charge of −3, was relaxed in r²SCAN in a larger one too. No clearly lower state came of that.", "Only the nearest neighbours are listed, so longer bonds may be left out.", "Every value leaves out spin–orbit coupling, which in r²SCAN hardly changes the host's gap.", "The host was relaxed with its symmetry kept. On a coarser k-mesh that both codes took, VASP's gap with the supercell's PAW files differs from our DFT code's in HSE06 by −0.010 eV (−0.1%), and in DD-RSH-CAM by −0.026 eV (−0.2%).", "DD-RSH-CAM's share of exact exchange comes from the electronic permittivity in r²SCAN, and wasn't made self-consistent. Fitted to the screening in the random-phase approximation on r²SCAN's bands, its inverse range is 1.52 Å⁻¹.", "The search can still miss a lower structure. In 91 settled defects of a random sample, twelve further random starting structures at each charge that they held lowered the least energy at some Fermi level by over 0.1 eV in 11, in r²SCAN's first supercell. The median of those falls was 0.4 eV (17% of the gap), and the largest 1.9 eV. Counting unstable charges too, 27 of 424 states fell by over 0.1 eV. This record's values include no such further random structures.", "To scale any error here, 0.1 eV is 0.98% of this crystal's gap in HSE06. The tests and other runs of ours that the methods' notes cite mostly used earlier builds of the programs."], "on r²SCAN": ["Aligned by the mean electrostatic potential, HSE06's valence-band top lies 1.09 eV below r²SCAN's, and its conduction-band bottom 0.48 eV above r²SCAN's, whose gap is 8.68 eV with the supercell's settings. Unless it is said below, a deep level stays put while those edges move, so its depth changes by that edge's shift.", "With r²SCAN, VASP also relaxed the states that are stable or nearly so in a larger supercell, of 192 atoms whose images lie 13.7 Å apart, and corrected them likewise. That changed their energies by −0.02 eV at +1, +0.01 eV at 0, −0.01 eV at −1, −0.02 eV at −2 and −0.01 eV at −3. The results include those changes, while the structures and the relaxation that follows a capture are the first cell's. Any other charge takes the change of the nearest one that was repeated. Counting from the valence-band top, the first cell alone gave (+1/−1) at 4.96 eV; (−1/−2) at 9.26 eV; (−2/−3) at 9.53 eV.", "The level (+1/−1) takes more than one electron at once (negative U), and there the charge 0 lies 0.24 eV higher.", "At a charge of +1, it has 9 F at 2.06 to 2.57 Å, where Y had 9 F at 2.29 to 2.50 Å. At a charge of −1, it has 9 F at 2.40 to 2.77 Å, where Y had 9 F at 2.29 to 2.50 Å. At a charge of −2, with one unpaired electron and 64% of the atoms' spin on one Sn, it has 8 F at 2.38 to 2.87 Å, where Y had 9 F at 2.29 to 2.50 Å (of which 1 F is now 3.23 Å away), and lies 0.4 Å off the site, and one F atom has moved 0.7 Å away from the defect's site. At a charge of −3, it has 3 F at 2.23 to 2.43 Å, where Y had 9 F at 2.29 to 2.50 Å (of which 6 F are now 2.79 to 3.08 Å away), and lies 0.5 Å off the site, and 2 F atoms have moved 0.8 Å away from the defect's site.", "At a charge of 0 the defect can capture a hole from the valence-band top, which frees 5.20 eV. The atoms then move, by 2.8 amu^½ Å in mass-weighted distance, and give 2.07 eV to phonons, so the emission peaks at 3.14 eV. Of that relaxation, 0.55 eV is the correction for the cell's size, mostly for the ions' polarisation beyond it. The motion and its forces are only those within the cell. By the forces that set off that motion, the phonons' mean energy is 49 meV, and so the Huang–Rhys factor is 42. That makes the band 0.75 eV wide at half its height in the cold, and 0.87 eV at 300 K. The two states' parabolas cross 1.2 eV up, which is the classical barrier to capture without light. Any error in HSE06's gap passes into these energies. This capture is at the level (+1/0), 5.20 eV above the valence-band top and 5.05 eV below the conduction-band bottom. That isn't among the levels above, since the state at a charge of 0 misses being stable by 0.24 eV where it comes nearest. In that state, with one unpaired electron and 54% of the atoms' spin on one Sn, it has 9 F at 2.23 to 2.70 Å, where Y had 9 F at 2.29 to 2.50 Å. Stiff modes rule the phonons' mean energy, so the Huang–Rhys factor is a lower bound. The hole is taken from its band's edge, though by this method it first traps itself in this crystal, by 1.56 eV, which would lower the zero-phonon line by as much. In our tests of an earlier version of this method in GaN, emission peaks were 0.15 to 0.9 eV too low, or 4 to 26% of its gap.", "F₂ is taken as no richer than at 1000 K and 1 bar, and all else is at 0 K. With the Fermi level less than 3.75 eV above the valence-band top, or less than 4.07 eV below the conduction-band bottom, its energy is below zero, so it would form until it had pushed the Fermi level back.", "By this method, the last electron at a charge of −2 and −3 is bound hardly more deeply, if at all, than one that traps itself in the perfect crystal, which gains 1.32 eV with its self-interaction avoided. So it may belong or pass to the host, and those charges may not be stable. HSE06 often makes so wide a gap too narrow, by a few tenths of an eV or, in the widest, by over 2 eV, so levels may lie further from one edge or both than is given, and one just inside the true gap may be missed. The edges' error also passes into the formation energies of charged states, and of those with a shallow or localised carrier.", "The chemical potentials rest on energies at 0 K in r²SCAN, by our DFT code, of the elements, the host and any competing phases, each relaxed within its symmetry and searched for lower magnetic states in small cells. Those phases were picked from lists of known and predicted crystals by earlier calculations and learned potentials' estimates, so one may have been missed. Unmeasured cells that seem to be only the host with a little of the guest weren't counted."], "on HSE06": ["Our DFT code then relaxed the perfect cell and five of the defect's structures in HSE06, on the same lattice. The perfect cell's atoms moved by up to 0.01 Å, which gained 0.02 eV, and the defect's structures were given the same moves beforehand. The valence-band top and the gap of 10.23 eV are HSE06's by our DFT code for the crystal's own cell, whose atoms were relaxed likewise, but on a k-mesh and with its symmetry kept. That narrowed the gap by 0.03 eV.", "At each structure's end our DFT code searched for a lower electronic state, with the net spin free. The atoms were held in that search, so it can miss a state that is lower only once they have moved. For the states that count it found none more than 0.03 eV lower.", "With r²SCAN, VASP also relaxed the states that are stable or nearly so in a larger supercell, of 192 atoms whose images lie 13.7 Å apart, and corrected them likewise. That changed their energies by −0.02 eV at +1, +0.01 eV at 0, −0.01 eV at −1, −0.02 eV at −2 and −0.01 eV at −3. HSE06 wasn't run in that cell, and its energies at those charges are given the same changes. Any other charge takes the change of the nearest one that was repeated.", "As the Fermi level rises through the gap, the defect's charge goes from +1 to −1, then −2, then −3. (+1/−1) lies 4.92 eV above the valence-band top and 5.30 eV below the conduction-band bottom. It takes more than one electron at once (negative U), and there the charge 0 lies 0.34 eV higher. (−1/−2) lies 9.19 eV above the valence-band top and 1.04 eV below the conduction-band bottom. (−2/−3) lies 9.59 eV above the valence-band top and 0.64 eV below the conduction-band bottom.", "Counting from the valence-band top, the study from r²SCAN's energies, in HSE06's gap of 10.26 eV on r²SCAN's structure, has (+1/−1) at 4.97 eV; (−1/−2) at 9.25 eV; (−2/−3) at 9.53 eV.", "At a charge of +1, it has 9 F at 2.03 to 2.64 Å, where Y had 9 F at 2.29 to 2.51 Å. At a charge of −1, it has 9 F at 2.41 to 2.78 Å, where Y had 9 F at 2.29 to 2.51 Å. At a charge of −2, with one unpaired electron and 58% of the atoms' spin on one Sn, it has 8 F at 2.39 to 2.87 Å, where Y had 9 F at 2.29 to 2.51 Å (of which 1 F is now 3.23 Å away), and lies 0.4 Å off the site, and one F atom has moved 0.7 Å away from the defect's site. At a charge of −3, it has 3 F at 2.22 to 2.44 Å, where Y had 9 F at 2.29 to 2.51 Å (of which 6 F are now 2.79 to 3.09 Å away), and lies 0.5 Å off the site, and 2 F atoms have moved 0.8 Å away from the defect's site.", "The defect's own relaxation in HSE06 gained 0.03 eV at +1, 0.01 eV at 0, 0.01 eV at −1, 0.01 eV at −2 and 0.02 eV at −3.", "The following capture's numbers are only for information, and aren't settled, since one of its two states isn't counted as stable. At a charge of 0 the defect can capture a hole from the valence-band top, which frees 5.26 eV. The atoms then move, by 3.0 amu^½ Å in mass-weighted distance, and give 2.24 eV to phonons, so the emission peaks at 3.03 eV. Of that relaxation, 0.57 eV is the correction for the cell's size, mostly for the ions' polarisation beyond it. The motion and its forces are only those within the cell. By the forces that set off that motion, the phonons' mean energy is 50 meV, and so the Huang–Rhys factor is 45. That makes the band 0.79 eV wide at half its height in the cold, and 0.91 eV at 300 K. The two states' parabolas cross 1.0 eV up, which is the classical barrier to capture without light. Any error in HSE06's gap passes into these energies. This capture is at the level (+1/0), 5.26 eV above the valence-band top and 4.96 eV below the conduction-band bottom. That isn't among the levels above, since the state at a charge of 0 misses being stable by 0.34 eV where it comes nearest. In that state, with one unpaired electron and 50% of the atoms' spin on one Sn, it has 8 F at 2.21 to 2.31 Å, where Y had 9 F at 2.29 to 2.51 Å (of which 1 F is now 2.72 Å away).", "In the study in r²SCAN, the last electron at a charge of −2 and −3 is bound hardly more deeply, if at all, than one that traps itself in the perfect crystal, which gains 1.32 eV with its self-interaction avoided. So it may belong or pass to the host, and those charges may not be stable. HSE06 often makes so wide a gap too narrow, by a few tenths of an eV or, in the widest, by over 2 eV, so levels may lie further from one edge or both than is given, and one just inside the true gap may be missed."], "on DD-RSH-CAM": ["Our DFT code then relaxed the perfect cell and five of the defect's structures in DD-RSH-CAM, on the same lattice. The perfect cell's atoms moved by up to 0.03 Å, which gained 0.12 eV, and the defect's structures were given the same moves beforehand. The valence-band top and the gap of 13.52 eV are DD-RSH-CAM's by our DFT code for the crystal's own cell, whose atoms were relaxed likewise, but on a k-mesh and with its symmetry kept. That narrowed the gap by 0.08 eV. DD-RSH-CAM's share of exact exchange falls from 100% at short range to 39% at long range, which is the inverse of the crystal's electronic permittivity, and is half way between at 0.3 Å.", "At each structure's end our DFT code searched for a lower electronic state, with the net spin free. The atoms were held in that search, so it can miss a state that is lower only once they have moved. For the states that count it found none more than 0.03 eV lower.", "With r²SCAN, VASP also relaxed the states that are stable or nearly so in a larger supercell, of 192 atoms whose images lie 13.7 Å apart, and corrected them likewise. That changed their energies by −0.02 eV at +1, +0.01 eV at 0, −0.01 eV at −1, −0.02 eV at −2 and −0.01 eV at −3. DD-RSH-CAM wasn't run in that cell, and its energies at those charges are given the same changes. Any other charge takes the change of the nearest one that was repeated.", "As the Fermi level rises through the gap, the defect's charge goes from +1 to −1, then −2, then −3. (+1/−1) lies 7.39 eV above the valence-band top and 6.13 eV below the conduction-band bottom. It takes more than one electron at once (negative U), and there the charge 0 lies 0.50 eV higher. (−1/−2) lies 11.37 eV above the valence-band top and 2.14 eV below the conduction-band bottom. (−2/−3) lies 11.93 eV above the valence-band top and 1.59 eV below the conduction-band bottom.", "Counting from the valence-band top, the study from r²SCAN's energies, in HSE06's gap of 10.3 eV, has (+1/−1) at 4.97 eV; (−1/−2) at 9.25 eV; (−2/−3) at 9.53 eV. That puts (+1/−1) 5.29 eV, (−1/−2) 1.00 eV and (−2/−3) 0.72 eV below HSE06's conduction-band bottom.", "At a charge of +1, it has 8 F at 1.99 to 2.25 Å, where Y had 9 F at 2.27 to 2.55 Å (of which 1 F is now 2.81 Å away). At a charge of −1, it has 9 F at 2.42 to 2.84 Å, where Y had 9 F at 2.27 to 2.55 Å. At a charge of −2, with one unpaired electron and 61% of the atoms' spin on one Sn, it has 8 F at 2.40 to 2.91 Å, where Y had 9 F at 2.27 to 2.55 Å (of which 1 F is now 3.27 Å away), and lies 0.4 Å off the site, and one F atom has moved 0.8 Å away from the defect's site. At a charge of −3, it has 3 F at 2.19 to 2.44 Å, where Y had 9 F at 2.27 to 2.55 Å (of which 6 F are now 2.84 to 3.14 Å away), and lies 0.5 Å off the site, and 2 F atoms have moved 0.8 Å away from the defect's site.", "The defect's own relaxation in DD-RSH-CAM gained 0.12 eV at +1, 0.08 eV at 0, 0.02 eV at −1, 0.08 eV at −2 and 0.15 eV at −3.", "At a charge of −2 the defect can capture a hole from the valence-band top, which frees 11.37 eV. The atoms then move, by 4.7 amu^½ Å in mass-weighted distance, and give 1.94 eV to phonons, so the emission peaks at 9.43 eV. Of that relaxation, 0.58 eV is the correction for the cell's size, mostly for the ions' polarisation beyond it. The motion and its forces are only those within the cell. By the forces that set off that motion, the phonons' mean energy is 40 meV, and so the Huang–Rhys factor is 49. That makes the band 0.66 eV wide at half its height in the cold, and 0.81 eV at 300 K. The two states' parabolas cross 11.4 eV up, which is the classical barrier to capture without light. Any error in DD-RSH-CAM's gap passes into these energies. Stiff modes rule the phonons' mean energy, so the Huang–Rhys factor is a lower bound. This hybrid's light, as it's calculated here, wasn't checked against measurement.", "In the study in r²SCAN, the last electron at a charge of −2 and −3 is bound hardly more deeply, if at all, than one that traps itself in the perfect crystal, which gains 1.32 eV with its self-interaction avoided. So it may belong or pass to the host, and those charges may not be stable. In our tests on seven alkali halides, DD-RSH-CAM's gap was within 0.45 eV of the measured one in five, and 0.8 and 1.3 eV too wide in the two fluorides. So this gap may be too wide, and levels may lie nearer one edge or both than is given."]}, "run_times": ["HSE06 single point, with a search for lower states, in our DFT code, 2 runs (96 atoms): 271 to 589 s each on 8 vCPUs (AMD EPYC).", "HSE06 relaxation, with a search for lower states, in our DFT code, 6 runs (96 atoms): 277 to 2,514 s each on 8 vCPUs (AMD EPYC, Intel Xeon).", "HSE06 band edges of the host in our DFT code (16 atoms): 16 s on 16 vCPUs (AMD EPYC).", "HSE06 relaxation of the host's own cell in our DFT code (16 atoms): 85 s on 8 vCPUs (AMD EPYC).", "HSE06 band edges of the host in our DFT code (16 atoms): 59 s on 8 vCPUs (AMD EPYC).", "DD-RSH-CAM single point, with a search for lower states, in our DFT code, 2 runs (96 atoms): 983 to 1,066 s each on 8 vCPUs (AMD EPYC, Intel Xeon).", "DD-RSH-CAM relaxation, with a search for lower states, in our DFT code, 6 runs (96 atoms): 832 to 4,150 s each on 8 vCPUs (AMD EPYC, Intel Xeon).", "DD-RSH-CAM band edges of the host in our DFT code (16 atoms): 34 s on 16 vCPUs (AMD EPYC).", "DD-RSH-CAM relaxation of the host's own cell in our DFT code (16 atoms): 115 s on 8 vCPUs (AMD EPYC).", "DD-RSH-CAM band edges of the host in our DFT code (16 atoms): 91 s on 8 vCPUs (AMD EPYC).", "HSE06 single point of a reference in our DFT code, 2 runs (2 atoms): 22 to 32 s each on 8 vCPUs (AMD EPYC).", "r²SCAN single point, with a search for lower states, in our DFT code, 5 runs (96 atoms): 74 to 372 s each on 8 vCPUs (AMD EPYC, Intel Xeon).", "r²SCAN single point of a reference in our DFT code, 2 runs (2 atoms): 4 to 7 s each on 8 vCPUs (AMD EPYC).", "G₀W₀ of the host in our DFT code (16 atoms): 47 s on 16 vCPUs (Intel Xeon).", "G₀W₀ of a doped supercell in our DFT code, 3 runs (96 atoms): 99 to 508 s each on 16 vCPUs (AMD EPYC)."]}